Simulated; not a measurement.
{"formula": "Zr8Pd3Au", "space_group": "P4/mmm", "property": "relaxed structure and formation energy", "method": {"name": "r²SCAN", "program": "dft", "known_error": "On alloys and other crystals with few anions or none in our tests, it missed measured formation enthalpies by 0.05 eV per atom and volumes by 1.5% on average. Its competing phases and elements may have used any of our builds. Put on one zero, their energies agreed within 0.13 meV per atom in nine of ten, but about one magnetic run in fifty ended in another state."}, "notes": ["A learned potential took the relaxation's first steps, and DFT finished it. No distortion of lower symmetry was looked for, except any that an order of spins or orbitals brings, so the crystal may be unstable against one.", "The values with spin–orbit coupling rest on a further run, with no atom moved. All the others leave it out.", "The hull is built from a list of measured and predicted phases of these elements, in the same method. Most of those were relaxed by a learned potential and then loosely by DFT, which in a few left the potential's cell as it was.", "In our tests the cohesive energies of 22 transition metals missed by 0.4 eV per atom on average, and a compound carries its elements' errors in proportion.", "The states at the Fermi level are averaged over about 0.1 eV.", "A label such as Zr1 counts that element's sites, in the structure's order.", "The formation energy is relative to ω-Zr (lower in r²SCAN than its usual form), fcc Pd (ferromagnetic in r²SCAN, unlike the real metal; the moments lower that metal by about 10 meV per Pd atom) and fcc Au.", "Our list of phases has no other structure of this formula, so none was compared."], "structure": {"cell": {"a": 3.325, "c": 22.032}, "sites": [["Zr", "2g", 0, 0, 0.1689], ["Zr", "2g", 0, 0, 0.3231], ["Zr", "2h", 0.5, 0.5, 0.0771], ["Zr", "2h", 0.5, 0.5, 0.4164], ["Pd", "1a", 0, 0, 0], ["Pd", "2h", 0.5, 0.5, 0.2466], ["Au", "1b", 0, 0, 0.5]], "relaxed_in": "r²SCAN", "before_relaxation": {"source": "a guess, made by putting other elements into another crystal's structure, and relaxing or resizing it with learned potentials", "space_group": "P4/mmm", "cell": {"a": 3.332, "c": 22.1}, "sites": [["Zr", "2g", 0, 0, 0.169], ["Zr", "2g", 0, 0, 0.3245], ["Zr", "2h", 0.5, 0.5, 0.077], ["Zr", "2h", 0.5, 0.5, 0.4171], ["Pd", "1a", 0, 0, 0], ["Pd", "2h", 0.5, 0.5, 0.2472], ["Au", "1b", 0, 0, 0.5]]}}, "values": {"formation_energy_eV_per_atom": -0.481, "energy_above_hull_meV_per_atom": 2, "cohesive_energy_eV_per_atom": 5.59, "band_gap_eV": 0.0, "states_at_fermi_level_per_eV_per_atom": 0.58, "unenhanced_sommerfeld_coefficient_mJ_per_K2_per_mol_of_atoms": 1.36, "density_g_per_cm3": 8.49, "volume_Å3_per_atom": 20.3, "magnetic_order": "none", "formation_energy_with_spin_orbit_eV_per_atom": -0.485, "band_gap_with_spin_orbit_eV": 0.0, "states_at_fermi_level_with_spin_orbit_per_eV_per_atom": 0.58, "dimensions_of_bonding": 3, "is_polar": false, "nearest_neighbours_Å": {"Zr–Pd": 2.89, "Zr–Au": 2.99}, "neighbours": {"Zr1, Zr2 and Zr3": "4 Pd at 2.89 to 2.91 Å and 9 Zr at 3.10 to 3.40 Å", "Zr4": "4 Au at 2.99 Å and 9 Zr (4 at 3.12, 4 at 3.33 and 1 at 3.69 Å)", "Pd1 and Pd2": "8 Zr at 2.89 to 2.91 Å and 4 Pd at 3.33 Å", "Au": "8 Zr at 2.99 Å and 4 Au at 3.33 Å [distorted cuboctahedron]"}, "lowest_mixture_of_other_formulas": [{"formula": "Zr2Pd", "space_group": "I4/mmm", "share_of_atoms": 0.5, "formation_energy_eV_per_atom": -0.49, "structure_is_from": "the Materials Project"}, {"formula": "Zr3Au", "space_group": "Pm-3n", "share_of_atoms": 0.333, "formation_energy_eV_per_atom": -0.375, "structure_is_from": "the Materials Project"}, {"formula": "ZrPd", "space_group": "Cmcm", "share_of_atoms": 0.167, "formation_energy_eV_per_atom": -0.68, "structure_is_from": "the Materials Project"}], "energy_above_that_mixture_meV_per_atom": 2}, "notes_on_the_results": {"notes": ["The relaxed crystal is itself among the listed phases, one built by analogy with a form of Zr₈Pd₃Ag.", "No lower state came from starting with parallel or opposed spins."]}, "run_times": {"relaxation_and_ground_state": ["The learned potential PET-MAD, first guess at the structure, which DFT may not use (12 atoms): 12 s on 4 vCPUs (AMD EPYC).", "r²SCAN single point, 12 runs (12 atoms): from 10 s (128 k-points, light settings) to 37 s (128 k-points, spin-polarised, light settings) on 4 vCPUs (AMD EPYC), summing to 4.6 min.", "r²SCAN single point (24 atoms, 81 k-points, spin-polarised, light settings): 23 s on 16 vCPUs (AMD EPYC).", "r²SCAN relaxation (12 atoms, 162 k-points, 5 steps): 14 s on 16 vCPUs (AMD EPYC).", "r²SCAN single point with band energies (12 atoms, 196 k-points, bands at 100 k-points): 14 s on 16 vCPUs (AMD EPYC).", "r²SCAN single point with density of states (12 atoms, 98 k-points, 784-point k-mesh for the density of states): 11 s on 16 vCPUs (AMD EPYC).", "r²SCAN+SOC single point with density of states (12 atoms, 98 k-points, 784-point k-mesh for the density of states): 30 s on 16 vCPUs (AMD EPYC).", "Together these used 44 vCPU-minutes."]}}